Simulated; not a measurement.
{"formula": "CuGaTe1.792Se0.208", "space_group": "I-42d", "property": "random alloy", "of": {"alloy": "CuGa(Te1-xSex)2", "x": 0.104}, "method": {"name": "r²SCAN+rVV10 on a special quasirandom cell of 96 atoms, at 0 K and without the entropy of mixing; the gap is HSE06's without spin–orbit coupling, self-consistent on one k-point, plus what a dense mesh adds in the end members, and with degenerate band edges averaged", "program": "The DFT code, and icet 4.0 for the arrangement", "known_error": "In our tests on 14 alloys of tetrahedral semiconductors, the gap (with spin–orbit coupling, where that was calculated) was on average 0.2 eV narrower than the measured one (mostly at low temperature); outside the nitrides the bowing was on average 0.1 eV off, and usually too small; and six alloys' interaction parameters lay on average 0.03 eV from those fitted to phase diagrams, usually above."}, "notes": ["The distances are means over each shared site's 4 nearest atoms.", "The formation energy is relative to fcc Cu, α-Ga, trigonal Te and trigonal Se.", "Coordinates of k are in the reciprocal axes of the conventional cell."], "values": {"band_gap_eV": 1.31, "band_gap_with_spin_orbit_eV": 1.15, "gap_type": "direct", "valence_top_at": "Γ", "conduction_bottom_at": "Γ", "gaps_to_the_conduction_edge_at_other_points_eV": {"zone-boundary point k = (0.5, 0.5, 0)": 1.56}, "bowing_at_this_x_eV": 0.96, "bowing_with_spin_orbit_eV": 0.88, "end_members_gaps_in_this_structure_eV": {"CuGaTe2": 1.39, "CuGaSe2": 1.41}, "mixing_energy_meV_per_atom": 6.5, "interaction_parameter_eV_per_shared_site": 0.139, "formation_energy_eV_per_atom": -0.338, "density_g_per_cm3": 5.97, "volume_Å3_per_atom": 26.31, "volume_above_vegards_law_percent": 0.0, "mean_nearest_neighbour_distances_Å": {"Cu–Te": 2.55, "Cu–Se": 2.42, "Ga–Te": 2.63, "Ga–Se": 2.47}}, "structure": {"cell": {"a": 5.957, "c": 11.864}, "sites": [["Cu", "4a", 0, 0, 0], ["Ga", "4b", 0, 0, 0.5], [{"Te": 0.896, "Se": 0.104}, "8d", 0.239, 0.25, 0.125]], "relaxed_in": "r²SCAN+rVV10", "starting_structure": "one between the relaxed CuGaTe2 and CuGaSe2, both begun in the structure of CuGaTe2, which is a calculated one from the Materials Project"}, "ground_state": {"method": "r²SCAN+rVV10", "program": "dft", "energy_above_hull_meV_per_atom": 6}, "notes_on_the_results": {"notes": ["The gap with spin–orbit coupling is HSE06's, less the 0.16 eV that the coupling takes from r²SCAN+rVV10's gap in this cell.", "The structure is the supercell's average, in CuGaTe2's symmetry, and the atoms lie up to 0.20 Å from its sites. A learned potential took the relaxation's first steps, and DFT finished it."]}, "run_times": {"this_property": ["r²SCAN+rVV10 single point, 4 runs (8 atoms): from 6 s (75 k-points) to 12 s (75 k-points, spin-polarised) on 4 vCPUs (AMD EPYC), summing to 37 s.", "r²SCAN+rVV10 relaxation (8 atoms, 5×5×5 k-mesh, 5 steps): 11 s on 4 vCPUs (AMD EPYC).", "r²SCAN+rVV10 single point with band energies, 2 runs (8 atoms, 147 k-points): 7 s (bands at 3 k-points) and 17 s (bands at 70 k-points) on 4 vCPUs (AMD EPYC).", "r²SCAN+rVV10+SOC single point with band energies, 2 runs (8 atoms, 75 k-points): 14 s (bands at 8 k-points) and 35 s (with a search for the band edges over many further k-points) on 16 vCPUs (Intel Xeon).", "The learned potential PET-MAD, first guess at the structure, which DFT may not use (8 atoms): 8 s on 4 vCPUs (AMD EPYC).", "r²SCAN+rVV10 single point, 5 runs (8 atoms): from 12 s (75 k-points, spin-polarised) to 18 s (245 k-points) on 4 vCPUs, summing to 71 s.", "r²SCAN+rVV10 relaxation (8 atoms, 5×5×5 k-mesh, 5 steps): 17 s on 4 vCPUs (Intel Xeon).", "r²SCAN+rVV10 relaxation (96 atoms, 2×2×2 k-mesh, 4 steps): 89 s on 16 vCPUs (AMD EPYC).", "r²SCAN+rVV10 single point with band energies, 4 runs (8 atoms): from 6 s (147 k-points, bands at 3 k-points) to 23 s (147 k-points, bands at 90 k-points) on 4 vCPUs, summing to 45 s.", "r²SCAN+rVV10 single point with band energies (96 atoms, 1 k-point, bands at 3 k-points): 25 s on 16 vCPUs (AMD EPYC).", "The learned potential PET-MAD, relaxations of the shaken end members, with the choice of their supercell (96 atoms): 61 s on 4 vCPUs (AMD EPYC).", "HSE06 single point with band energies, 4 runs (8 atoms, bands at 3 k-points): from 15 s (5×5×5 k-mesh) to 22 s (12 k-points) on 16 vCPUs, summing to 76 s.", "icet and the learned potential PET-MAD, search for a special quasirandom structure, and its relaxation to start DFT from (96 atoms): 41 s on 4 vCPUs (AMD EPYC).", "r²SCAN+rVV10+SOC single point with band energies, 2 runs (8 atoms, 12 k-points, bands at 3 k-points): 19 to 23 s each on 4 vCPUs.", "r²SCAN+rVV10+SOC single point with band energies (96 atoms, 1 k-point, bands at 1 k-point): 86 s on 16 vCPUs (AMD EPYC).", "HSE06 single point with unfolded bands (96 atoms, 1 k-point, bands at 2 k-points): 40 min on 32 vCPUs (AMD EPYC).", "Together these used 23 vCPU-hours.", "Of these, the runs added for a random alloy's supercell (methods run: r²SCAN+rVV10, a learned potential, HSE06, r²SCAN+rVV10+SOC) used 23 vCPU-hours.", "A calculation may also rest on runs that weren't added for it.", "Its runs, timed or not, include those on its pure end members."]}}